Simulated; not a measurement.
{"series": "dissociative adsorption, as the site changes (reaction: BH₃(g) → BH₂* + H*; crystal: Ge; face: (001)-2×1; cover of the other sites: none; site's atoms: Ge and Sn)", "what_changes": "the site", "about": "These values are gathered from the members' own records, and the series may have further members that aren't given here. A pair of members is compared in the methods that have both. The methods disagree on it if two put it in opposite orders, each by more than any stated margin, and it's otherwise too close to tell if one is within that margin. Signs are counted likewise. A percentage is null where the mean size is within the margin. Agreement between methods doesn't show that they're right.", "quantities": [{"quantity": "the barrier from the lowest earlier minimum on the surface to the saddle, in eV", "methods_and_checks": ["Plane-wave PAW DFT on slabs in the DFT code, with no zero-point terms. A learned potential proposed the structures, r²SCAN+rVV10 converged them, and any other method is a single point on those. This sort of step missed our check against measurements. Against 3 measured activation energies of hydrides' and HCl's sticking on Si(001) and Ge(001), with zero-point terms added and the lowest of our mechanisms for each, r²SCAN+rVV10 was off by 0.33 eV on average (98% of their mean size), and too low in each. On the same structures the error was 0.26 eV (77%) in HSE06-D3(BJ), 0.21 eV (62%) in rev-vdW-DF2, 0.19 eV (57%) in RPBE. An apparent activation energy of sticking is only a rough measure of the saddle's energy from the gas. RPBE has no dispersion term, so can put a state that dispersion binds, as it does a large adsorbed molecule, far too high. The methods' agreement is therefore also counted without it."], "members": [{"member": "at neighbouring atoms of two dimers in one row (bare Ge and bare Sn)", "note": "In its lowest product a fragment is also bonded to a further atom of the surface, and other members may have missed such a form.", "r²SCAN+rVV10": 0.94, "HSE06-D3(BJ)": 0.96, "rev-vdW-DF2": 0.88, "RPBE": 0.9}, {"member": "at the two atoms of one dimer (bare Ge and bare Sn)", "note": "Its own record lists a doubt.", "r²SCAN+rVV10": 0.5, "HSE06-D3(BJ)": 0.54, "rev-vdW-DF2": 0.47, "RPBE": 0.46}], "agreement": {"margin": 0.03, "all methods but RPBE": {"on_each_member's_sign": {"agree": 2, "disagree": 0}, "on_each_pair's_order": {"agree": 1, "disagree": 0}}, "all methods": {"on_each_member's_sign": {"agree": 2, "disagree": 0}, "on_each_pair's_order": {"agree": 1, "disagree": 0}}, "HSE06-D3(BJ) against r²SCAN+rVV10": {"on_each_member's_sign": {"agree": 2, "disagree": 0}, "on_each_pair's_order": {"agree": 1, "disagree": 0}, "mean_difference": 0.03, "mean_absolute_difference_as_percent_of_the_mean_size": 4.2, "mean_absolute_difference_in_changes_between_members_as_percent_of_their_mean_size": 4.5}, "rev-vdW-DF2 against r²SCAN+rVV10": {"on_each_member's_sign": {"agree": 2, "disagree": 0}, "on_each_pair's_order": {"agree": 1, "disagree": 0}, "mean_difference": -0.045, "mean_absolute_difference_as_percent_of_the_mean_size": 6.2, "mean_absolute_difference_in_changes_between_members_as_percent_of_their_mean_size": 6.8}, "RPBE against r²SCAN+rVV10": {"on_each_member's_sign": {"agree": 2, "disagree": 0}, "on_each_pair's_order": {"agree": 1, "disagree": 0}, "mean_difference": -0.04, "mean_absolute_difference_as_percent_of_the_mean_size": 5.6, "mean_absolute_difference_in_changes_between_members_as_percent_of_their_mean_size": 0.0}}}, {"quantity": "the largest rise on the whole way from the reactants to the products, any desorption included, in eV", "methods_and_checks": ["Plane-wave PAW DFT on slabs in the DFT code, with no zero-point terms. A learned potential proposed the structures, r²SCAN+rVV10 converged them, and any other method is a single point on those. This sort of step missed our check against measurements. Against 3 measured activation energies of hydrides' and HCl's sticking on Si(001) and Ge(001), with zero-point terms added and the lowest of our mechanisms for each, r²SCAN+rVV10 was off by 0.33 eV on average (98% of their mean size), and too low in each. On the same structures the error was 0.26 eV (77%) in HSE06-D3(BJ), 0.21 eV (62%) in rev-vdW-DF2, 0.19 eV (57%) in RPBE. An apparent activation energy of sticking is only a rough measure of the saddle's energy from the gas. RPBE has no dispersion term, so can put a state that dispersion binds, as it does a large adsorbed molecule, far too high. The methods' agreement is therefore also counted without it."], "members": [{"member": "at neighbouring atoms of two dimers in one row (bare Ge and bare Sn)", "note": "In its lowest product a fragment is also bonded to a further atom of the surface, and other members may have missed such a form.", "r²SCAN+rVV10": 0.94, "HSE06-D3(BJ)": 0.96, "rev-vdW-DF2": 0.88, "RPBE": 0.9}, {"member": "at the two atoms of one dimer (bare Ge and bare Sn)", "note": "Its own record lists a doubt.", "r²SCAN+rVV10": 0.5, "HSE06-D3(BJ)": 0.54, "rev-vdW-DF2": 0.47, "RPBE": 0.46}], "agreement": {"margin": 0.03, "all methods but RPBE": {"on_each_member's_sign": {"agree": 2, "disagree": 0}, "on_each_pair's_order": {"agree": 1, "disagree": 0}}, "all methods": {"on_each_member's_sign": {"agree": 2, "disagree": 0}, "on_each_pair's_order": {"agree": 1, "disagree": 0}}, "HSE06-D3(BJ) against r²SCAN+rVV10": {"on_each_member's_sign": {"agree": 2, "disagree": 0}, "on_each_pair's_order": {"agree": 1, "disagree": 0}, "mean_difference": 0.03, "mean_absolute_difference_as_percent_of_the_mean_size": 4.2, "mean_absolute_difference_in_changes_between_members_as_percent_of_their_mean_size": 4.5}, "rev-vdW-DF2 against r²SCAN+rVV10": {"on_each_member's_sign": {"agree": 2, "disagree": 0}, "on_each_pair's_order": {"agree": 1, "disagree": 0}, "mean_difference": -0.045, "mean_absolute_difference_as_percent_of_the_mean_size": 6.2, "mean_absolute_difference_in_changes_between_members_as_percent_of_their_mean_size": 6.8}, "RPBE against r²SCAN+rVV10": {"on_each_member's_sign": {"agree": 2, "disagree": 0}, "on_each_pair's_order": {"agree": 1, "disagree": 0}, "mean_difference": -0.04, "mean_absolute_difference_as_percent_of_the_mean_size": 5.6, "mean_absolute_difference_in_changes_between_members_as_percent_of_their_mean_size": 0.0}}}, {"quantity": "the saddle's energy from the gas, in eV", "methods_and_checks": ["Plane-wave PAW DFT on slabs in the DFT code, with no zero-point terms. A learned potential proposed the structures, r²SCAN+rVV10 converged them, and any other method is a single point on those. This sort of step missed our check against measurements. Against 3 measured activation energies of hydrides' and HCl's sticking on Si(001) and Ge(001), with zero-point terms added and the lowest of our mechanisms for each, r²SCAN+rVV10 was off by 0.33 eV on average (98% of their mean size), and too low in each. On the same structures the error was 0.26 eV (77%) in HSE06-D3(BJ), 0.21 eV (62%) in rev-vdW-DF2, 0.19 eV (57%) in RPBE. An apparent activation energy of sticking is only a rough measure of the saddle's energy from the gas. RPBE has no dispersion term, so can put a state that dispersion binds, as it does a large adsorbed molecule, far too high. The methods' agreement is therefore also counted without it."], "members": [{"member": "at neighbouring atoms of two dimers in one row (bare Ge and bare Sn)", "note": "In its lowest product a fragment is also bonded to a further atom of the surface, and other members may have missed such a form.", "r²SCAN+rVV10": -0.54, "HSE06-D3(BJ)": -0.49, "rev-vdW-DF2": -0.3, "RPBE": 0.03}, {"member": "at the two atoms of one dimer (bare Ge and bare Sn)", "note": "Its own record lists a doubt.", "r²SCAN+rVV10": -0.98, "HSE06-D3(BJ)": -0.91, "rev-vdW-DF2": -0.71, "RPBE": -0.4}], "agreement": {"margin": 0.03, "all methods but RPBE": {"on_each_member's_sign": {"agree": 2, "disagree": 0}, "on_each_pair's_order": {"agree": 1, "disagree": 0}}, "all methods": {"on_each_member's_sign": {"agree": 1, "disagree": 0, "too_close_to_tell": 1}, "on_each_pair's_order": {"agree": 1, "disagree": 0}}, "HSE06-D3(BJ) against r²SCAN+rVV10": {"on_each_member's_sign": {"agree": 2, "disagree": 0}, "on_each_pair's_order": {"agree": 1, "disagree": 0}, "mean_difference": 0.06, "mean_absolute_difference_as_percent_of_the_mean_size": 7.9, "mean_absolute_difference_in_changes_between_members_as_percent_of_their_mean_size": 4.5}, "rev-vdW-DF2 against r²SCAN+rVV10": {"on_each_member's_sign": {"agree": 2, "disagree": 0}, "on_each_pair's_order": {"agree": 1, "disagree": 0}, "mean_difference": 0.255, "mean_absolute_difference_as_percent_of_the_mean_size": 33.6, "mean_absolute_difference_in_changes_between_members_as_percent_of_their_mean_size": 6.8}, "RPBE against r²SCAN+rVV10": {"on_each_member's_sign": {"agree": 1, "disagree": 0, "too_close_to_tell": 1}, "on_each_pair's_order": {"agree": 1, "disagree": 0}, "mean_difference": 0.575, "mean_absolute_difference_as_percent_of_the_mean_size": 75.7, "mean_absolute_difference_in_changes_between_members_as_percent_of_their_mean_size": 2.3}}}, {"quantity": "the adsorption energy, in eV", "methods_and_checks": ["Plane-wave PAW DFT on slabs in the DFT code, with no zero-point terms. A learned potential proposed the structures, r²SCAN+rVV10 converged them, and any other method is a single point on those. This sort of step missed our check against measurements. Against 3 measured activation energies of hydrides' and HCl's sticking on Si(001) and Ge(001), with zero-point terms added and the lowest of our mechanisms for each, r²SCAN+rVV10 was off by 0.33 eV on average (98% of their mean size), and too low in each. On the same structures the error was 0.26 eV (77%) in HSE06-D3(BJ), 0.21 eV (62%) in rev-vdW-DF2, 0.19 eV (57%) in RPBE. An apparent activation energy of sticking is only a rough measure of the saddle's energy from the gas. RPBE has no dispersion term, so can put a state that dispersion binds, as it does a large adsorbed molecule, far too high. The methods' agreement is therefore also counted without it."], "members": [{"member": "at neighbouring atoms of two dimers in one row (bare Ge and bare Sn)", "note": "In its lowest product a fragment is also bonded to a further atom of the surface, and other members may have missed such a form.", "r²SCAN+rVV10": -1.48, "HSE06-D3(BJ)": -1.45, "rev-vdW-DF2": -1.19, "RPBE": -0.88}, {"member": "at the two atoms of one dimer (bare Ge and bare Sn)", "note": "Its own record lists a doubt.", "r²SCAN+rVV10": -1.48, "HSE06-D3(BJ)": -1.45, "rev-vdW-DF2": -1.18, "RPBE": -0.86}], "agreement": {"margin": 0.03, "all methods but RPBE": {"on_each_member's_sign": {"agree": 2, "disagree": 0}, "on_each_pair's_order": {"agree": 0, "disagree": 0, "too_close_to_tell": 1}}, "all methods": {"on_each_member's_sign": {"agree": 2, "disagree": 0}, "on_each_pair's_order": {"agree": 0, "disagree": 0, "too_close_to_tell": 1}}, "HSE06-D3(BJ) against r²SCAN+rVV10": {"on_each_member's_sign": {"agree": 2, "disagree": 0}, "on_each_pair's_order": {"agree": 0, "disagree": 0, "too_close_to_tell": 1}, "mean_difference": 0.03, "mean_absolute_difference_as_percent_of_the_mean_size": 2.0, "mean_absolute_difference_in_changes_between_members_as_percent_of_their_mean_size": null}, "rev-vdW-DF2 against r²SCAN+rVV10": {"on_each_member's_sign": {"agree": 2, "disagree": 0}, "on_each_pair's_order": {"agree": 0, "disagree": 0, "too_close_to_tell": 1}, "mean_difference": 0.295, "mean_absolute_difference_as_percent_of_the_mean_size": 19.9, "mean_absolute_difference_in_changes_between_members_as_percent_of_their_mean_size": null}, "RPBE against r²SCAN+rVV10": {"on_each_member's_sign": {"agree": 2, "disagree": 0}, "on_each_pair's_order": {"agree": 0, "disagree": 0, "too_close_to_tell": 1}, "mean_difference": 0.61, "mean_absolute_difference_as_percent_of_the_mean_size": 41.2, "mean_absolute_difference_in_changes_between_members_as_percent_of_their_mean_size": null}}}, {"quantity": "the reaction energy, in eV", "methods_and_checks": ["Plane-wave PAW DFT on slabs in the DFT code, with no zero-point terms. A learned potential proposed the structures, r²SCAN+rVV10 converged them, and any other method is a single point on those. This sort of step missed our check against measurements. Against 3 measured activation energies of hydrides' and HCl's sticking on Si(001) and Ge(001), with zero-point terms added and the lowest of our mechanisms for each, r²SCAN+rVV10 was off by 0.33 eV on average (98% of their mean size), and too low in each. On the same structures the error was 0.26 eV (77%) in HSE06-D3(BJ), 0.21 eV (62%) in rev-vdW-DF2, 0.19 eV (57%) in RPBE. An apparent activation energy of sticking is only a rough measure of the saddle's energy from the gas. RPBE has no dispersion term, so can put a state that dispersion binds, as it does a large adsorbed molecule, far too high. The methods' agreement is therefore also counted without it."], "members": [{"member": "at neighbouring atoms of two dimers in one row (bare Ge and bare Sn)", "note": "In its lowest product a fragment is also bonded to a further atom of the surface, and other members may have missed such a form.", "r²SCAN+rVV10": -1.35, "HSE06-D3(BJ)": -1.23, "rev-vdW-DF2": -1.07, "RPBE": -0.68}, {"member": "at the two atoms of one dimer (bare Ge and bare Sn)", "note": "Its own record lists a doubt.", "r²SCAN+rVV10": -1.21, "HSE06-D3(BJ)": -1.17, "rev-vdW-DF2": -0.93, "RPBE": -0.58}], "agreement": {"margin": 0.03, "all methods but RPBE": {"on_each_member's_sign": {"agree": 2, "disagree": 0}, "on_each_pair's_order": {"agree": 1, "disagree": 0}}, "all methods": {"on_each_member's_sign": {"agree": 2, "disagree": 0}, "on_each_pair's_order": {"agree": 1, "disagree": 0}}, "HSE06-D3(BJ) against r²SCAN+rVV10": {"on_each_member's_sign": {"agree": 2, "disagree": 0}, "on_each_pair's_order": {"agree": 1, "disagree": 0}, "mean_difference": 0.08, "mean_absolute_difference_as_percent_of_the_mean_size": 6.3, "mean_absolute_difference_in_changes_between_members_as_percent_of_their_mean_size": 57.1}, "rev-vdW-DF2 against r²SCAN+rVV10": {"on_each_member's_sign": {"agree": 2, "disagree": 0}, "on_each_pair's_order": {"agree": 1, "disagree": 0}, "mean_difference": 0.28, "mean_absolute_difference_as_percent_of_the_mean_size": 21.9, "mean_absolute_difference_in_changes_between_members_as_percent_of_their_mean_size": 0.0}, "RPBE against r²SCAN+rVV10": {"on_each_member's_sign": {"agree": 2, "disagree": 0}, "on_each_pair's_order": {"agree": 1, "disagree": 0}, "mean_difference": 0.65, "mean_absolute_difference_as_percent_of_the_mean_size": 50.8, "mean_absolute_difference_in_changes_between_members_as_percent_of_their_mean_size": 28.6}}}]}